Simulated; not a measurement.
{"formula": "CsKTl2Cl8", "space_group": "I-4", "property": "band gap", "method": {"name": "HSE06, without phonons or spin–orbit coupling, but for the values that name the coupling", "program": "dft", "known_error": "In our tests on 150 semiconductors to which it gave 1 to 4 eV, HSE06 missed the measured gap by 0.3 eV on average, and was up to about 1 eV too narrow in ionic ones."}, "notes": ["The change that spin–orbit coupling makes to the gap is from HSE06 made self-consistent with it."], "values": {"band_gap_eV": 3.79, "gap_type": "direct", "valence_top_at": "Γ", "conduction_bottom_at": "Γ", "least_direct_gap_eV": 3.79, "band_gap_with_spin_orbit_eV": 3.77, "least_direct_gap_with_spin_orbit_eV": 3.77}, "structure": {"cell": {"a": 7.12, "c": 15.314}, "sites": [["Cs", "2a", 0, 0, 0], ["K", "2c", 0, 0.5, 0.25], ["Tl", "2b", 0, 0, 0.5], ["Tl", "2d", 0, 0.5, 0.75], ["Cl", "8g", 0.1553, 0.2374, 0.4084], ["Cl", "8g", 0.1797, 0.733, 0.8337]], "relaxed_in": "r²SCAN+rVV10", "starting_structure": "a calculated one from the Alexandria database"}, "ground_state": {"method": "r²SCAN+rVV10", "program": "dft", "energy_above_hull_meV_per_atom": 32, "band_gap_eV": 2.86, "band_gap_with_spin_orbit_eV": 2.85, "magnetic_order": "none"}, "run_times": {"this_property": ["HSE06 single point with band energies (12 atoms, 32 k-points, bands at 2 k-points): 15 s on 16 vCPUs (AMD EPYC).", "HSE06 single point (12 atoms, 16 k-points): 7 s on 16 vCPUs (AMD EPYC).", "HSE06+SOC single point (12 atoms, 16 k-points): 38 s on 16 vCPUs (AMD EPYC).", "Together these used 16 vCPU-minutes."]}}